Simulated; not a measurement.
{"formula": "CaV2O6", "space_group": "C2/m", "property": "point defect", "of": {"defect": "F on O's site", "site": ["O", "4i", 0.0901, 0, 0.7282]}, "method": {"name": "r²SCAN supercell at one k-point, searched from several starting structures in PBEsol, corrected for its size, and set against HSE06's band edges", "program": "VASP 6.6.1, with our DFT code for the band edges and the permittivity, and pydefect 0.10.1 for the correction"}, "notes": ["Only the nearest neighbours are listed, so longer bonds may be left out. In such a compound of V, HSE06's gap may be too wide as well as too narrow, and the levels' depths err with it. The edges' error also passes into the formation energies of charged states, and of those with a shallow or localised carrier.", "The remaining notes are on the crystal's structure and ground state.", "A crystal with this formula and space group has been made, but this one began from another, predicted structure, and needn't have the same arrangement of atoms.", "In our tests on thirteen oxides of pentavalent V, the gap in r²SCAN was from 13% narrower than the measured one to 30% wider, and more often wider."], "caution": "Some of these results are doubtful; see the notes after them.", "structure": {"cell": {"a": 10.111, "b": 3.636, "c": 7.131, "beta": 103.51}, "sites": [["Ca", "2a", 0, 0, 0], ["V", "4i", 0.2362, 0, 0.6712], ["O", "4i", 0.0901, 0, 0.7282], ["O", "4i", 0.246, 0, 0.3964], ["O", "4i", 0.36, 0, 0.874]], "relaxed_in": "r²SCAN", "starting_structure": "a calculated one from the Alexandria database"}, "values": {"host_band_gap_eV": 4.51, "stable_charges": [1, 0], "further_charges_may_be_stable": true, "transition_levels": [{"charges": "+1/0", "above_valence_band_eV": 2.63, "below_conduction_band_eV": 1.88}], "formation_energy_with_fermi_level_at_valence_band_top_eV": {"+1": -2.14, "0": 0.49}, "formation_energy_with_fermi_level_in_mid_gap_eV": 0.12, "growth_for_these_energies": {"favours_the_defect": "most", "chemical_potentials_from_elements_at_0_K_eV": {"F": -3.3, "O": -1.69}, "in_equilibrium_with": ["solid Ca₂V₂O₇ from the Materials Project", "solid CaF₂ from the Materials Project", "solid V₆O₁₃ from the Materials Project"]}, "unpaired_electrons": {"+1": 0, "0": 1}, "capture_of_a_carrier": {"charge_before": 0, "captures": "hole", "zero_phonon_line_eV": 2.63, "relaxation_energy_eV": 0.78, "mean_phonon_energy_meV": 89, "huang_rhys_factor": 8.8, "classical_barrier_to_nonradiative_capture_eV": 1.1, "emission_peak_if_radiative_eV": 1.85, "emission_width_at_300_K_eV": 0.64}}, "ground_state": {"method": "r²SCAN", "program": "our DFT code", "energy_above_hull_meV_per_atom": 0, "magnetic_order": "none"}, "notes_on_the_results": {"notes": ["Charges from +1 to −1 were calculated, in a supercell of 54 atoms whose images lie 9.5 Å apart. There, at one mean-value k-point, away from Γ, VASP relaxed eleven defect structures with PBEsol, and then, with r²SCAN, the best at each charge that the defect held. A relaxation stops, often at its first step in the second functional, once it is predicted to gain under 4 meV more in the first or 8 meV in the second, and that gain is counted. One that runs out of steps may have up to 50 meV left. The size correction (after Kumagai and Oba) uses a static permittivity of 7.4 to 17.5 by axis. Of three sites it is on the one that is lowest at a charge of +1, by 0.03 and 0.47 eV in PBEsol. Its other charges were started only there, and on another site its levels may differ.", "Aligned by the mean electrostatic potential, HSE06's valence-band top lies 0.72 eV below r²SCAN's, and its conduction-band bottom 0.63 eV above r²SCAN's, whose gap is 3.16 eV with the supercell's settings. Unless it is said below, a deep level stays put while those edges move, so its depth changes by that edge's shift.", "At a charge of +1, it has 1 V at 1.79 Å and 1 Ca at 2.33 Å, where O had 1 V at 1.62 Å and 1 Ca at 2.33 Å. At a charge of 0, with one unpaired electron and 80% of the atoms' spin on one V, it has 1 V at 1.85 Å and 1 Ca at 2.26 Å, where O had 1 V at 1.62 Å and 1 Ca at 2.33 Å. At a charge of −1, it has 1 V at 1.84 Å and 1 Ca at 2.29 Å, where O had 1 V at 1.62 Å and 1 Ca at 2.33 Å.", "At a charge of 0 the defect can capture a hole from the valence-band top, which frees 2.63 eV. The atoms then move, by 1.1 amu^½ Å in mass-weighted distance, and give 0.78 eV to phonons, so the emission peaks at 1.85 eV. Of that relaxation, 0.34 eV is the correction for the cell's size, mostly for the ions' polarisation beyond it. The motion and its forces are only those within the cell. By the forces that set off that motion, the phonons' mean energy is 89 meV, and so the Huang–Rhys factor is 8.8. That makes the band 0.62 eV wide at half its height in the cold, and 0.64 eV at 300 K. The two states' parabolas cross 1.1 eV up, which is the classical barrier to capture without light. Any error in HSE06's gap passes into these energies. Stiff modes rule the phonons' mean energy, so the Huang–Rhys factor is a lower bound. The hole is taken from its band's edge, though by this method it first traps itself in this crystal, by 0.50 eV, which would lower the zero-phonon line by as much. In our tests in GaN, this method's emission peaks were 0.15 to 0.9 eV too low.", "The energy at a charge of −1 turns on whether one of its orbitals shifts with a band edge from r²SCAN to HSE06, so neither that nor its levels are settled. Whether a charge more negative than 0 is stable isn't known, since that turns on an energy that this method can't give.", "These numbers aren't settled, and are only for information. With the Fermi level at the valence-band top, the formation energy came out at 4.93 eV at a charge of −1. Counted from the valence-band top, the runs put the level (0/−1) at 4.44 eV.", "F₂ and O₂ are taken as no richer than at 1000 K and 1 bar, and all else is at 0 K. With the Fermi level less than 2.14 eV above the valence-band top its energy is below zero, so it would form until it had pushed the Fermi level back."], "on_the_method": {"known_error": "Twenty donors' levels were 0.15 eV from measured ones on average, but the seven deeper than 0.1 eV were 0.4 off and the worst 1.4; formation energies were 0.5 eV off for Schottky and Frenkel pairs, nearly all in halides, and a like calculation of neutral oxygen vacancies was 0.8 eV off."}}, "run_times": {"this_property": ["Our DFT code, r²SCAN single point (9 atoms, 100 k-points): 7 s on 4 vCPUs (AMD EPYC).", "Our DFT code, HSE06 single point with band energies (9 atoms, 50 k-points, bands at 4 k-points): 43 s on 16 vCPUs (AMD EPYC).", "Our DFT code, r²SCAN single point with band energies (9 atoms, 162 k-points, bands at 4 k-points): 7 s on 4 vCPUs (AMD EPYC).", "Our DFT code, r²SCAN DFPT Γ-point phonons, permittivity and Born charges with their ground state (9 atoms, 100 k-points, further k-points of its own for the field's response): 17 s on 16 vCPUs (AMD EPYC).", "pydefect, finite-size charge corrections, 13 runs: 2 to 3 s each on 4 vCPUs, summing to 30 s.", "Its runs, timed or not, include those on the perfect crystal, and any on an element, but not those behind its hull of competing phases."]}}